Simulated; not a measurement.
{"formula": "GaAlN2", "space_group": "I-42d", "property": "effective masses", "method": {"name": "r²SCAN without spin–orbit coupling or phonons, as the bare bands' conductivity masses, averaged over each edge's carriers at 300 K", "program": "The DFT code and BoltzTraP2 26.3.1", "known_error": "In our tests against HSE06 with spin–orbit coupling, r²SCAN's mean masses were 8% off for the electrons of 12 semiconductors and 13% off for the holes of nine, which were mostly too light."}, "notes": ["A carrier's mass is the harmonic mean over directions.", "The distance to the next band is the least at one k-point, among the states within 0.1 eV of the edge.", "The remaining notes are on the crystal's structure and ground state.", "The gap in r²SCAN is typically 20 to 30% too narrow, by our tests."], "caution": "The crystal's structure or ground state is in some doubt; see the notes after the results.", "structure": {"cell": {"a": 4.432, "c": 8.871}, "sites": [["Ga", "4a", 0, 0, 0], ["Al", "4b", 0, 0, 0.5], ["N", "8d", 0.2626, 0.25, 0.125]], "relaxed_in": "r²SCAN", "starting_structure": "a calculated one from the Alexandria database"}, "values": {"electron_mass_mₑ": 0.27, "electron_masses_by_direction_mₑ": {"in the ab plane": 0.27, "along c": 0.27}, "electron_density_of_states_mass_mₑ": 0.26, "effective_density_of_conduction_states_at_300_K_per_cm3": 3.3e+18, "conduction_bottom_at": "Γ", "distance_to_the_next_conduction_band_eV": 0.4, "hole_mass_mₑ": 1.2, "hole_masses_by_direction_mₑ": {"in the ab plane": 1.2, "along c": 1.2}, "hole_density_of_states_mass_mₑ": 2.7, "effective_density_of_valence_states_at_300_K_per_cm3": 1.1e+20, "valence_top_at": "Γ", "distance_to_the_next_valence_band_eV": 0.0}, "ground_state": {"method": "r²SCAN", "program": "dft", "energy_above_hull_meV_per_atom": 14, "magnetic_order": "none"}, "notes_on_the_results": {"notes": ["The remaining notes are on the crystal's structure and ground state.", "Another structure of this formula, one from the Materials Project in space group P3m1, lies 6 meV per atom below the crystal."]}, "run_times": {"this_property": ["r²SCAN single point with band energies, 6 runs (8 atoms, 5×5×5 k-mesh): from 9 s (bands at 66 k-points) to 15 s (bands at 264 k-points) on 4 vCPUs (AMD EPYC), summing to 75 s.", "BoltzTraP2, band interpolation and Boltzmann transport (8 atoms, 5 bands, 790 irreducible k-points): 46 s on 4 vCPUs (AMD EPYC).", "Together these used 8.1 vCPU-minutes."]}}